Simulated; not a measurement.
{"formula": "Mg", "space_group": "P6_3/mmc", "property": "relaxed structure and ground state", "method": {"name": "r²SCAN", "program": "VASP 6.6.1", "in_general": "The crystal is relaxed with density functional theory in VASP, a plane-wave PAW code, using r²SCAN, a meta-GGA functional, with spin. DFT starts from a learned potential's guess (PET-MAD or PET-OMat) where that lies near the starting structure, and from the starting structure too where the guess goes far. A few collinear magnetic orders are tried wherever a moment survives, and the relaxation keeps the starting symmetry unless such an order lowers it. All this is at 0 K, for perfectly ordered crystals, without zero-point energy, spin–orbit coupling, a Hubbard U or long-range dispersion forces. VASP gives the energies, forces and stresses, and our own optimiser moves the atoms and the cell, with the stress corrected for the finite cutoff."}, "structure": {"cell": {"a": 3.161, "c": 5.185}, "sites": [["Mg", "2c", "1/3", "2/3", 0.25]], "relaxed_in": "r²SCAN", "starting_structure": "a measured one from the Crystallography Open Database", "before_relaxation": {"space_group": "P6_3/mmc", "cell": {"a": 3.209, "c": 5.21}, "sites": [["Mg", "2c", "1/3", "2/3", 0.25]]}}, "values": {"volume_Å3_per_atom": 22.44, "density_g_per_cm3": 1.8, "formation_energy_eV_per_atom": -0.001, "cohesive_energy_eV_per_atom": 1.71, "band_gap_eV": 0.0, "magnetic_order": "none"}, "measured": ["Measured at 298 K: a = 3.209 Å and c = 5.210 Å (Straumanis, Journal of Applied Physics, 1949; COD 9012001). The relaxed volume is 3.4% smaller."], "notes_on_the_results": {"notes": ["Relaxed Mg: space group P6_3/mmc, 2 atoms in the primitive cell, 22.44 Å³ per atom, 1.80 g/cm³", "Neighbours: Mg has 12 Mg (6 at 3.16 and 6 at 3.17 Å) [anticuboctahedron].", "Formation energy: −0.001 eV per atom, from hcp Mg (space group P6_3/mmc).", "Magnetism: no moments survive from a start with parallel spins.", "Band gap (r²SCAN): none, so it is a metal. The density of states at the Fermi level, averaged over about 0.1 eV, is 0.35 per eV per atom."]}, "run_times": {"this_calculation": ["VASP, r²SCAN single point (2 atoms, 144 k-points, spin-polarised, light settings): 17 s on 4 vCPUs (AMD EPYC).", "The learned potential PET-OMat, finite-difference Hessian to precondition DFT's relaxation, 2 runs (2 atoms): 9 to 11 s each on 4 vCPUs (AMD EPYC).", "VASP, r²SCAN relaxation (2 atoms, 1,352 k-points, 4 steps): 69 s on 4 vCPUs (AMD EPYC).", "VASP, r²SCAN relaxation (2 atoms, 3,179 k-points, 4 steps): 54 s on 16 vCPUs (AMD EPYC).", "VASP, r²SCAN single point with band energies (2 atoms, 1,176 k-points, bands at 218 k-points): 41 s on 4 vCPUs (AMD EPYC).", "Together these used 24 vCPU-minutes."]}}